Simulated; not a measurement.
{"formula": "BaGeF6", "space_group": "R-3m", "property": "point defect", "of": {"defect": "O on F's site"}, "method": {"name": "r²SCAN supercell at one k-point, searched from several starting structures in PBEsol, corrected for its size, and set against HSE06's band edges", "program": "VASP 6.6.1, with our DFT code for the band edges and the permittivity, and pydefect 0.10.1 for the correction", "known_error": "Twenty-four acceptors' levels were 0.26 eV from measured ones on average, and mostly too deep; formation energies were 0.5 eV off for Schottky and Frenkel pairs, nearly all in halides, and a like calculation of neutral oxygen vacancies was 0.8 eV off."}, "notes": ["Charges from +3 to −1 were calculated, in a supercell of 64 atoms whose images lie 9.7 Å apart. There, at one mean-value k-point, away from Γ, VASP relaxed 15 defect structures with PBEsol, and then, with r²SCAN, the best at each charge that the defect held. A relaxation stops, often at its first step in the second functional, once it is predicted to gain under 4 meV more in the first or 8 meV in the second, and that gain is counted. One that runs out of steps may have up to 50 meV left. The size correction (after Kumagai and Oba) uses a static permittivity of 7.4 to 7.7 by axis.", "The remaining notes are on the crystal's structure and ground state.", "The gap of a halide in r²SCAN is typically 25 to 35% too narrow, by our tests."], "values": {"host_band_gap_eV": 8.56, "stable_charges": [2, 1, 0, -1], "transition_levels": [{"charges": "+2/+1", "above_valence_band_eV": 0.7, "below_conduction_band_eV": 7.87}, {"charges": "+1/0", "above_valence_band_eV": 1.39, "below_conduction_band_eV": 7.18}, {"charges": "0/-1", "above_valence_band_eV": 4.3, "below_conduction_band_eV": 4.27}], "formation_energy_with_fermi_level_at_valence_band_top_eV": {"+2": -0.25, "+1": 0.44, "0": 1.83, "-1": 6.13}, "formation_energy_with_fermi_level_in_mid_gap_eV": 1.83, "growth_for_these_energies": {"favours_the_defect": "most", "chemical_potentials_from_elements_at_0_K_eV": {"O": -1.1, "F": -2.74}, "in_equilibrium_with": ["O₂ gas at 1000 K and 1 bar", "solid BaGeOF₄ (structure by analogy)"]}, "unpaired_electrons": {"+2": 1, "+1": 0, "0": 1, "-1": 0}, "capture_of_a_carrier": {"charge_before": -1, "captures": "hole", "zero_phonon_line_eV": 4.3, "relaxation_energy_eV": 1.85, "mean_phonon_energy_meV": 49, "huang_rhys_factor": 37.6, "classical_barrier_to_nonradiative_capture_eV": 0.81, "emission_peak_if_radiative_eV": 2.45, "emission_width_at_300_K_eV": 0.83}}, "structure": {"cell": {"a": 7.341, "c": 7.107}, "sites": [["Ba", "3a", 0, 0, 0], ["Ge", "3b", 0, 0, 0.5], ["F", "18h", 0.1137, 0.8863, 0.6515]], "relaxed_in": "r²SCAN", "starting_structure": "a measured one from the Crystallography Open Database"}, "ground_state": {"method": "r²SCAN", "program": "our DFT code", "energy_above_hull_meV_per_atom": 0, "magnetic_order": "none"}, "notes_on_the_results": {"notes": ["Aligned by the mean electrostatic potential, HSE06's valence-band top lies 1.14 eV below r²SCAN's, and its conduction-band bottom 0.42 eV above r²SCAN's, whose gap is 7.00 eV with the supercell's settings. Unless it is said below, a deep level stays put while those edges move, so its depth changes by that edge's shift.", "At a charge of −1, it has 1 Ge at 1.73 Å and 1 Ba at 2.57 Å, where F had 1 Ge at 1.80 Å. At a charge of 0, with one unpaired electron and 89% of the atoms' spin on one O, it has 1 Ge at 1.85 Å, where F had 1 Ge at 1.80 Å. At a charge of +1, it has 1 F at 1.48 Å and 1 Ge at 1.95 Å, where F had 1 Ge at 1.80 Å, and lies 0.3 Å off the site, and one F atom has moved 1.0 Å towards the defect's site. At a charge of +2, with one unpaired electron and 64% of the atoms' spin on one O, it has 1 F at 1.39 Å, where F had 1 Ge at 1.80 Å (of which 1 Ge is now 2.14 Å away), and one F atom has moved 1.3 Å towards the defect's site.", "At a charge of −1 the defect can capture a hole from the valence-band top, which frees 4.30 eV. The atoms then move, by 4.6 amu^½ Å in mass-weighted distance, and give 1.85 eV to phonons, so the emission peaks at 2.45 eV. Of that relaxation, 0.64 eV is the correction for the cell's size, mostly for the ions' polarisation beyond it. The motion and its forces are only those within the cell. By the forces that set off that motion, the phonons' mean energy is 49 meV, and so the Huang–Rhys factor is 38. That makes the band 0.71 eV wide at half its height in the cold, and 0.83 eV at 300 K. The two states' parabolas cross 0.81 eV up, which is the classical barrier to capture without light. Any error in HSE06's gap passes into these energies. Stiff modes rule the phonons' mean energy, so the Huang–Rhys factor is a lower bound. The hole is taken from its band's edge, though by this method it first traps itself in this crystal, by 1.33 eV, which would lower the zero-phonon line by as much. In our tests in GaN, this method's emission peaks were 0.15 to 0.9 eV too low.", "F₂ and O₂ are taken as no richer than at 1000 K and 1 bar, and all else is at 0 K. With the Fermi level less than 0.13 eV above the valence-band top, or less than 2.44 eV below the conduction-band bottom, its energy is below zero, so it would form until it had pushed the Fermi level back.", "The level (+2/+1) lies inside r²SCAN's own valence band, and would leave the gap if it moved with that edge to HSE06's. By this method, the last hole at a charge of +2 and +1 is bound hardly more deeply, if at all, than one that traps itself in the perfect crystal, which gains 1.33 eV with its self-interaction avoided. So it may belong or pass to the host, and those charges may not be stable. Only the nearest neighbours are listed, so longer bonds may be left out. HSE06 often makes so wide a gap too narrow, by a few tenths of an eV or, in the widest, by over 2 eV, so levels may lie further from one edge or both than is given, and one just inside the true gap may be missed. The edges' error also passes into the formation energies of charged states, and of those with a shallow or localised carrier."]}, "run_times": {"this_property": ["Our DFT code, r²SCAN single point (8 atoms, 100 k-points): 8 s on 4 vCPUs (AMD EPYC).", "Our DFT code, HSE06 single point (8 atoms, 54 k-points): 12 s on 16 vCPUs (AMD EPYC).", "Our DFT code, r²SCAN single point with band energies (8 atoms, 160 k-points, bands at 4 k-points): 9 s on 4 vCPUs (AMD EPYC).", "Our DFT code, r²SCAN DFPT Γ-point phonons, permittivity and Born charges with their ground state (8 atoms, 100 k-points, further k-points of its own for the field's response): 12 s on 16 vCPUs (AMD EPYC).", "pydefect, finite-size charge corrections, 16 runs: 2 to 3 s each on 4 vCPUs (AMD EPYC), summing to 42 s.", "Its runs, timed or not, include those on the perfect crystal, and any on an element, but not those behind its hull of competing phases."]}}